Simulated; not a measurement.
{"formula": "RuRh2Au", "space_group": "P4/mmm", "property": "Bader charges", "method": {"name": "r²SCAN, with Bader's analysis of the density", "program": "our DFT code", "known_error": "In our tests on over 100 crystals, our DFT code's and VASP's mean charges of an element differed by 0.01 e in the median, and by about 0.3 e at most, in perchlorates, where our DFT code's match a calculation with all the electrons."}, "notes": ["A Bader charge is not an oxidation state: in a salt it's usually smaller, and in an alloy it also counts how the atoms share the space.", "Our own script averages the atoms' charges, and gives any maximum of the density on a bond between two like atoms of a non-metal or metalloid to those atoms.", "Electrons between the atoms, as in an electride, count as an atom's unless the density has a maximum there.", "The values leave out spin–orbit coupling."], "structure": {"cell": {"a": 2.732, "c": 7.825}, "sites": [["Ru", "1a", 0, 0, 0], ["Rh", "2h", 0.5, 0.5, 0.2294], ["Au", "1b", 0, 0, 0.5]], "relaxed_in": "r²SCAN", "starting_structure": "a calculated one from the Alexandria database"}, "values": {"mean_charges_e": {"Ru": 0.23, "Rh": -0.02, "Au": -0.18}, "mean_basin_volumes_Å3": {"Ru": 13.2, "Rh": 14.2, "Au": 16.7}}, "ground_state": {"method": "r²SCAN", "program": "our DFT code", "energy_above_hull_meV_per_atom": 78, "magnetic_order": "none"}, "run_times": {"this_property": ["Our DFT code, r²SCAN single point with Bader charges (4 atoms, 3,468 k-points): 13 s on 4 vCPUs (AMD EPYC)."]}}